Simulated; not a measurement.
{"series": "Defects on a site of Co in hcp Co", "what_changes": "the guest", "about": "These values are gathered from the members' own records, and the series may have further members that aren't given here. A pair of members is compared in the methods that have both. The methods disagree on it if two put it in opposite orders, each by more than any stated margin, and it's otherwise too close to tell if one is within that margin. Signs are counted likewise. A percentage is null where the mean size is within the margin. Agreement between methods doesn't show that they're right.", "quantities": [{"quantity": "the relaxation volume, in Å³", "methods_and_checks": ["Plane-wave PAW DFT, from supercells' stresses, with each method on its own lattice. On about 4×4×4 k-points the main method (PBEsol, or RPBE in Fe, Co and Ni) missed 63 measured volumes of solutes and vacancies in elemental metals by just over 25% of their mean size on average, with every clear sign right, which narrowly fails a mark that was set beforehand. It was worst in iron and for both vacancies that were checked, whose contractions came out about twice the measured ones. No compound was checked. The series' departures from straight lines depend on the k-mesh, and are unsure."], "members": [{"member": "Ag on a site of Co", "RPBE": 7.2, "PBEsol": 6.3}, {"member": "Au on a site of Co", "RPBE": 7.8, "PBEsol": 7.2}, {"member": "Be on a site of Co", "RPBE": -3.0, "PBEsol": -2.5}, {"member": "Cd on a site of Co", "RPBE": 8.8, "PBEsol": 7.7}, {"member": "Cr on a site of Co", "RPBE": 0.4, "PBEsol": -0.4}, {"member": "Cu on a site of Co", "RPBE": 1.1, "PBEsol": 0.9}, {"member": "Fe on a site of Co", "RPBE": 1.1, "PBEsol": 0.8}, {"member": "Ga on a site of Co", "RPBE": 2.4, "PBEsol": 2.1}, {"member": "Ge on a site of Co", "RPBE": 2.2, "PBEsol": 1.8}, {"member": "Hf on a site of Co", "RPBE": 9.4, "PBEsol": 8.2}, {"member": "In on a site of Co", "RPBE": 9.3, "PBEsol": 8.2}, {"member": "Ir on a site of Co", "RPBE": 4.8, "PBEsol": 4.7}, {"member": "Li on a site of Co", "RPBE": 0.5, "PBEsol": 0.1}, {"member": "Mg on a site of Co", "RPBE": 5.2, "PBEsol": 4.5}, {"member": "Mn on a site of Co", "RPBE": 0.5, "PBEsol": -0.7}, {"member": "Mo on a site of Co", "RPBE": 3.6, "PBEsol": 3.0}, {"member": "Nb on a site of Co", "RPBE": 6.0, "PBEsol": 5.4}, {"member": "Ni on a site of Co", "RPBE": 0.0, "PBEsol": 0.0}, {"member": "P on a site of Co", "RPBE": -1.1, "PBEsol": -1.4}, {"member": "Pd on a site of Co", "RPBE": 5.5, "PBEsol": 5.0}, {"member": "Pt on a site of Co", "RPBE": 6.1, "PBEsol": 5.8}, {"member": "Re on a site of Co", "RPBE": 2.8, "PBEsol": 2.2}, {"member": "Rh on a site of Co", "RPBE": 4.5, "PBEsol": 4.2}, {"member": "Ru on a site of Co", "RPBE": 3.7, "PBEsol": 3.2}, {"member": "S on a site of Co", "RPBE": 1.3, "PBEsol": 0.5}, {"member": "Sb on a site of Co", "RPBE": 8.8, "PBEsol": 7.6}, {"member": "Sc on a site of Co", "RPBE": 8.2, "PBEsol": 6.8}, {"member": "Si on a site of Co", "RPBE": -0.8, "PBEsol": -0.6}, {"member": "Sn on a site of Co", "RPBE": 9.0, "PBEsol": 8.0}, {"member": "Ta on a site of Co", "RPBE": 6.0, "PBEsol": 5.6}, {"member": "Ti on a site of Co", "RPBE": 3.7, "PBEsol": 3.1}, {"member": "W on a site of Co", "RPBE": 3.7, "PBEsol": 3.4}, {"member": "Y on a site of Co", "RPBE": 14.6, "PBEsol": 12.2}, {"member": "Zn on a site of Co", "RPBE": 2.3, "PBEsol": 1.9}, {"member": "Zr on a site of Co", "RPBE": 10.0, "PBEsol": 8.7}, {"member": "a vacancy of Co", "RPBE": -3.1, "PBEsol": -3.2}, {"member": "vanadium on a site of Co", "RPBE": 1.1, "PBEsol": 0.6}], "agreement": {"margin": 0.7, "PBEsol against RPBE": {"on_each_member's_sign": {"agree": 30, "disagree": 0, "too_close_to_tell": 7}, "on_each_pair's_order": {"agree": 589, "disagree": 0, "too_close_to_tell": 77}, "mean_difference": -0.614, "mean_absolute_difference_as_percent_of_the_mean_size": 14.2, "mean_absolute_difference_in_changes_between_members_as_percent_of_their_mean_size": 12.3}}}]}